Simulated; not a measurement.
{"material": "amorphous SiO₂/largely crystalline HfO₂ with an oxide layer of 75% Ba and 25% Dy", "family": "dipole layers between amorphous silica and largely crystalline hafnia", "design": {"dopant": "Ba", "codopant": "Dy", "share": 25}, "added_cations_1e14_per_cm2": {"Ba": 5.44, "Dy": 1.81}, "method": "Learned potentials made this structure. NEP89 quenched the two films, and PET-MAD relaxed them, and then, with every mass set to 25 u, melted the middle of the stack at 5000 K, held it at 3200 K for 4.5 ps, cooled it to 1400 K in 9 ps and then to 100 K, and relaxed it. r²SCAN in our DFT code at 500 eV (PAW, Γ point, dipole correction) then relaxed it for up to 12 steps, towards 0.12 eV/Å. Atoms tagged 0 stayed where the potentials put them, and those tagged 2 moved as one body. The undoped stacks' and crystalline oxides' values were calculated beforehand in our DFT code, with the same PAW files. A threshold shift is the vacuum step of a blank, which is the same stack with a layer of HfO₂, less this stack's. The learned potential is poor for open 4f shells, so it melted Y in place of Dy, and only the DFT relaxation tells the two apart. There Dy is trivalent, with its 4f electrons held in the core, so their levels are left out of the gap.", "check_against_measurements": "This method missed its check: for six elements, differences between mean shifts were 0.32 V off, where 0.25 was allowed and predicting no change gives 0.44. That supports a large change's direction, and not its size. The other quantities are unchecked. No measured shift was compared for Ba. Measured with Dy alone, in other stacks: about −0.25 V from a 1 nm cap, of which an unknown share reached the interface (Van Elshocht et al., Journal of Vacuum Science and Technology B 27, 209, 2009).", "limits": "There is no silicon channel, gate metal or fixed charge, and the layer was put at the interface by hand. The potentials have no explicit long-range electrostatics. PET-MAD's energies favour large dipoles more than r²SCAN's do, so it probably exaggerates differences between layers. The slab's free faces can set its gap. The melt's height is fixed by an assumed volume for each oxide, which the added thickness mostly repeats.", "note": "This is one small glass. Its step scatters from glass to glass by 0.6 to 1.2 V, depending on the layer, so only the mean of many is a prediction. A state's shares are as our DFT code divides it among the atoms, and another division would give other shares.", "caution": "Some of these results are doubtful; see the notes after them.", "zero_of_the_shifts": "The blank only adds HfO₂ to HfO₂, which should shift nothing, yet its vacuum step lies 0.26 ± 0.05 V from that of the stack with no layer, for an unknown cause. So the zero of these shifts is unsure by about that much, and those from the blank were mostly more negative than the measured ones.", "threshold_shift_of_all_cells_V": {"mean": -1.202, "standard_error": 0.08, "cells": 128, "mean_from_the_stack_with_no_layer": -0.937}, "r2SCAN": {"vacuum_step_hafnia_less_silica_eV": -0.684, "slab_gap_eV": 4.19, "highest_filled_state_shares": {"O": 0.9, "Si": 0.05, "Hf": 0.0, "Ba": 0.05, "Dy": 0.0}, "lowest_empty_state_shares": {"O": 0.4, "Si": 0.0, "Hf": 0.6, "Ba": 0.0, "Dy": 0.0}, "threshold_shift_V": -0.9, "largest_force_left_eV_per_angstrom": 0.082, "dopants": {"Ba": {"effective_coordination_number": 5.7, "oxygen_bond_angstrom": 2.716, "share_of_its_oxygens_on_Si": 0.68, "share_of_its_oxygens_on_Hf": 0.5}, "Dy": {"effective_coordination_number": 5.61, "oxygen_bond_angstrom": 2.279, "share_of_its_oxygens_on_Si": 0.4, "share_of_its_oxygens_on_Hf": 0.6}}, "Si_O_Si_bridges": 41, "oxygens_on_one_Si": 14, "O_O_bonds": 0}, "structure_from_the_learned_potentials": {"cell_angstrom": [10.5, 10.5, 29.0], "elements": "O O Si O O O O Si O O O Si O O O Si O Si Si O O O O O O O Si O Si Si O O O Si O O Si O Si O Si O O O O Si O O Si O Si O O O O Si O O Si O O Si Si O O Si Si O Si Si O O O Hf O Hf O Hf Hf Hf Hf Hf O O O O O Hf O O O O O O O Hf O Hf O Hf O Hf O O Hf O Hf O Hf O O O Hf O O O O Hf O O O O O Hf O Hf Hf O O O Hf O Hf O O O O Hf O Hf O O O O O O Ba O O Dy Ba O Ba O O Ba O O Ba Ba Dy", "tags": "01110110011110011111010011011001010100000110011000001100011110110000110111122212122222121112121122212221112212111122212212121121121111112222212111111111111111111", "positions_angstrom": [[8.967, 6.445, 8.058], [10.292, 0.571, 12.413], [2.335, 2.525, 16.204], [5.09, 6.679, 9.69], [9.405, 0.626, 7.944], [8.893, 6.033, 12.482], [9.317, 4.776, 10.15], [9.169, 3.607, 6.189], [5.308, 5.463, 5.23], [3.665, 3.094, 15.419], [9.252, 8.684, 12.15], [8.243, 7.413, 11.895], [2.652, 7.017, 10.739], [7.286, 8.563, 7.821], [1.901, 3.538, 7.471], [1.111, 0.357, 11.486], [8.594, 0.105, 10.44], [2.027, 4.366, 8.847], [9.709, 10.348, 9.283], [2.794, 9.461, 9.529], [4.008, 9.13, 7.31], [3.621, 4.735, 9.01], [6.119, 5.39, 7.663], [0.86, 5.498, 8.731], [4.308, 8.484, 11.56], [5.818, 0.895, 11.361], [3.455, 10.267, 8.306], [2.177, 1.495, 11.83], [2.799, 8.634, 10.882], [6.698, 5.622, 6.111], [3.082, 10.198, 5.149], [0.605, 0.344, 9.955], [2.336, 0.606, 7.482], [8.929, 10.255, 11.985], [7.866, 4.524, 5.764], [4.231, 2.722, 10.749], [9.377, 0.523, 6.317], [7.292, 7.122, 5.755], [1.704, 3.716, 5.868], [3.676, 7.601, 5.015], [1.979, 0.696, 5.887], [1.82, 9.436, 11.901], [7.023, 7.475, 12.961], [3.804, 6.419, 7.195], [4.608, 0.813, 8.829], [1.322, 10.181, 16.778], [6.453, 2.572, 9.327], [8.884, 2.026, 5.865], [8.414, 7.812, 8.732], [9.402, 3.874, 7.774], [4.685, 5.792, 8.386], [0.396, 0.261, 5.74], [1.745, 3.47, 10.187], [4.932, 5.692, 16.657], [2.661, 4.949, 5.305], [9.754, 5.168, 8.679], [0.123, 4.007, 5.507], [0.125, 9.6, 15.888], [6.723, 1.478, 12.622], [7.736, 0.171, 12.958], [7.876, 7.45, 10.274], [7.172, 8.71, 6.188], [2.784, 2.98, 11.374], [5.797, 1.469, 13.959], [8.358, 9.813, 5.818], [4.127, 9.036, 5.694], [3.829, 6.07, 5.612], [2.122, 2.226, 5.311], [4.287, 6.852, 11.128], [5.335, 1.718, 9.994], [5.762, 9.239, 5.522], [9.716, 8.768, 8.937], [4.687, 9.764, 19.784], [3.848, 7.578, 16.572], [9.239, 2.592, 18.56], [3.823, 9.546, 22.45], [0.322, 5.664, 23.93], [2.07, 1.709, 23.554], [2.003, 6.003, 19.932], [7.318, 4.302, 22.46], [5.389, 7.361, 20.148], [2.071, 6.961, 23.558], [9.061, 5.712, 21.979], [7.323, 8.109, 23.985], [9.059, 0.461, 21.967], [0.321, 8.107, 23.981], [8.683, 9.514, 18.419], [0.321, 4.298, 22.456], [10.482, 9.621, 20.343], [0.869, 2.983, 15.66], [5.572, 5.638, 19.143], [5.574, 8.431, 22.17], [6.306, 0.67, 17.216], [2.07, 5.711, 21.975], [2.548, 3.067, 17.725], [9.559, 0.606, 19.281], [7.318, 2.856, 23.983], [7.32, 9.548, 22.451], [9.067, 3.185, 22.167], [7.627, 5.856, 14.209], [9.07, 8.431, 22.166], [0.32, 9.546, 22.452], [7.315, 0.414, 23.925], [0.549, 4.376, 20.354], [6.347, 9.964, 18.772], [10.1, 4.944, 17.568], [9.066, 1.711, 23.553], [5.569, 3.185, 22.169], [9.425, 4.891, 19.385], [5.572, 5.713, 21.977], [3.402, 4.399, 20.136], [3.498, 7.314, 20.316], [9.505, 3.416, 16.327], [4.944, 8.694, 15.512], [3.822, 0.412, 23.923], [2.072, 3.182, 22.164], [0.321, 2.855, 23.976], [6.787, 6.15, 17.475], [5.568, 0.462, 21.965], [3.821, 8.106, 23.981], [8.189, 6.563, 18.939], [2.071, 8.432, 22.166], [6.152, 4.585, 14.448], [5.572, 6.96, 23.563], [2.628, 6.053, 18.008], [4.021, 4.507, 18.215], [5.569, 1.707, 23.554], [7.191, 8.679, 20.404], [5.825, 7.979, 18.125], [0.313, 0.414, 23.923], [7.126, 2.78, 18.918], [7.434, 4.158, 17.312], [9.114, 8.123, 19.908], [8.236, 2.047, 15.705], [2.63, 3.913, 12.65], [7.491, 0.962, 19.707], [7.318, 5.665, 23.941], [9.07, 6.962, 23.562], [3.818, 2.854, 23.983], [3.821, 4.298, 22.457], [2.068, 0.459, 21.971], [4.725, 5.795, 12.189], [3.821, 5.664, 23.932], [7.62, 4.107, 20.25], [9.202, 4.728, 14.834], [2.334, 8.912, 17.091], [6.858, 4.546, 10.609], [2.348, 0.85, 16.104], [7.619, 2.758, 12.341], [3.934, 4.981, 14.127], [0.468, 6.892, 16.205], [0.73, 0.482, 18.111], [7.983, 9.856, 15.527], [5.237, 2.875, 18.271], [7.757, 6.945, 15.874], [3.95, 10.162, 13.87], [0.132, 6.814, 19.639], [2.87, 6.663, 15.098], [3.042, 1.372, 19.611], [10.136, 3.743, 12.368], [6.113, 2.626, 15.801]]}, "structure_after_r2SCAN": {"cell_angstrom": [10.5, 10.5, 29.0], "elements": "O O Si O O O O Si O O O Si O O O Si O Si Si O O O O O O O Si O Si Si O O O Si O O Si O Si O Si O O O O Si O O Si O Si O O O O Si O O Si O O Si Si O O Si Si O Si Si O O O Hf O Hf O Hf Hf Hf Hf Hf O O O O O Hf O O O O O O O Hf O Hf O Hf O Hf O O Hf O Hf O Hf O O O Hf O O O O Hf O O O O O Hf O Hf Hf O O O Hf O Hf O O O O Hf O Hf O O O O O O Ba O O Dy Ba O Ba O O Ba O O Ba Ba Dy", "tags": "01110110011110011111010011011001010100000110011000001100011110110000110111122212122222121112121122212221112212111122212212121121121111112222212111111111111111111", "positions_angstrom": [[8.967, 6.445, 8.058], [10.328, 0.599, 12.394], [1.848, 2.698, 15.865], [5.106, 6.676, 9.688], [9.405, 0.626, 7.944], [8.603, 6.057, 12.436], [9.335, 4.795, 10.159], [9.169, 3.607, 6.189], [5.308, 5.463, 5.23], [3.228, 3.12, 15.083], [9.249, 8.692, 12.154], [8.132, 7.512, 11.876], [2.719, 7.033, 10.826], [7.286, 8.563, 7.821], [1.901, 3.538, 7.471], [1.13, 0.374, 11.453], [8.622, 0.111, 10.446], [2.021, 4.367, 8.833], [9.719, 10.344, 9.279], [2.791, 9.446, 9.518], [4.008, 9.13, 7.31], [3.606, 4.754, 9.014], [6.119, 5.39, 7.663], [0.86, 5.498, 8.731], [4.376, 8.57, 11.512], [5.87, 0.92, 11.262], [3.455, 10.267, 8.306], [2.203, 1.506, 11.804], [2.846, 8.661, 10.897], [6.698, 5.622, 6.111], [3.082, 10.198, 5.149], [0.625, 0.34, 9.928], [2.336, 0.606, 7.482], [8.964, 10.278, 11.998], [7.866, 4.524, 5.764], [4.235, 2.742, 10.738], [9.377, 0.523, 6.317], [7.292, 7.122, 5.755], [1.704, 3.716, 5.868], [3.676, 7.601, 5.015], [1.979, 0.696, 5.887], [1.838, 9.459, 11.895], [6.902, 7.73, 12.894], [3.804, 6.419, 7.195], [4.608, 0.813, 8.829], [0.733, 10.364, 16.279], [6.413, 2.625, 9.225], [8.884, 2.026, 5.865], [8.414, 7.812, 8.732], [9.402, 3.874, 7.774], [4.685, 5.792, 8.386], [0.396, 0.261, 5.74], [1.718, 3.385, 10.09], [4.4, 5.821, 16.414], [2.661, 4.949, 5.305], [9.754, 5.168, 8.679], [0.123, 4.007, 5.507], [-0.472, 9.768, 15.421], [6.693, 1.509, 12.555], [7.775, 0.28, 12.928], [7.833, 7.501, 10.248], [7.172, 8.71, 6.188], [2.755, 2.991, 11.294], [5.732, 1.422, 13.861], [8.358, 9.813, 5.818], [4.127, 9.036, 5.694], [3.829, 6.07, 5.612], [2.122, 2.226, 5.311], [4.377, 6.931, 11.155], [5.338, 1.755, 9.942], [5.762, 9.239, 5.522], [9.723, 8.763, 8.929], [3.945, 10.226, 19.51], [3.238, 7.638, 16.278], [8.887, 2.99, 18.576], [3.226, 9.923, 22.192], [-0.276, 6.042, 23.672], [1.473, 2.086, 23.296], [1.413, 6.347, 19.664], [6.721, 4.679, 22.202], [4.853, 7.565, 19.958], [1.474, 7.338, 23.3], [8.464, 6.089, 21.721], [6.726, 8.486, 23.727], [8.461, 0.838, 21.709], [-0.277, 8.484, 23.723], [8.074, 9.683, 17.972], [-0.277, 4.676, 22.198], [9.795, 10.119, 19.968], [0.379, 3.238, 15.391], [5.02, 5.86, 18.919], [4.976, 8.808, 21.912], [5.263, 0.554, 16.681], [1.472, 6.088, 21.717], [2.109, 3.242, 17.379], [8.947, 0.884, 18.653], [6.721, 3.234, 23.725], [6.723, 9.925, 22.193], [8.47, 3.562, 21.909], [7.149, 5.897, 14.024], [8.472, 8.808, 21.908], [-0.278, 9.924, 22.194], [6.718, 0.792, 23.667], [-0.016, 4.8, 20.122], [5.557, 10.25, 18.458], [9.765, 5.243, 17.382], [8.469, 2.088, 23.295], [4.972, 3.562, 21.911], [8.85, 5.287, 19.147], [4.975, 6.09, 21.719], [2.814, 4.68, 19.899], [2.966, 7.616, 20.076], [9.077, 3.685, 16.34], [4.516, 8.502, 15.164], [3.225, 0.789, 23.666], [1.475, 3.559, 21.906], [-0.276, 3.232, 23.718], [6.216, 6.443, 17.263], [4.97, 0.839, 21.707], [3.224, 8.483, 23.723], [7.591, 6.926, 18.72], [1.474, 8.809, 21.908], [5.774, 4.56, 14.454], [4.975, 7.338, 23.305], [2.148, 6.307, 17.773], [3.494, 4.72, 18.025], [4.971, 2.084, 23.296], [6.556, 9.038, 20.112], [5.184, 8.222, 17.921], [-0.285, 0.791, 23.665], [6.722, 3.154, 18.665], [7.209, 4.652, 17.31], [8.5, 8.521, 19.603], [7.648, 2.215, 16.432], [2.524, 4.022, 12.474], [6.888, 1.213, 19.151], [6.72, 6.042, 23.683], [8.472, 7.339, 23.304], [3.22, 3.231, 23.725], [3.224, 4.675, 22.199], [1.47, 0.836, 21.713], [4.852, 5.904, 12.251], [3.223, 6.041, 23.674], [7.06, 4.47, 20.054], [8.679, 4.788, 14.738], [1.791, 9.119, 16.554], [6.874, 4.564, 10.514], [1.757, 1.043, 15.646], [7.526, 2.844, 12.337], [3.641, 5.108, 14.031], [-0.138, 7.114, 15.725], [0.154, 0.704, 17.582], [7.22, 9.714, 15.291], [4.878, 3.181, 17.874], [7.277, 7.043, 15.638], [3.628, 10.432, 13.995], [-0.431, 7.232, 19.391], [2.295, 6.662, 14.846], [2.188, 1.609, 19.369], [10.06, 3.852, 12.466], [5.565, 2.616, 15.704]]}, "notes_on_the_results": {"known_limit": "Where our DFT code holds a lanthanide's 4f shell in the core, it uses pslibrary's PAW files with an added f projector. That projector was set by agreement with VASP, so a repeat in VASP isn't wholly independent. "}, "run_times": ["melt and quench of 2 cells with the learned potential PET-MAD, 64 runs (161 atoms): 2,192 to 5,043 s each on 4 vCPUs (AMD EPYC, Intel Xeon).", "r²SCAN relaxation in our DFT code, 128 runs (161 atoms): 113 to 1,314 s each on 16 vCPUs (AMD EPYC, Intel Xeon).", "HSE06 single point in our DFT code, 4 runs (161 atoms): 537 to 1,134 s each on 16 vCPUs (AMD EPYC, Intel Xeon)."]}